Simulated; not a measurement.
{"formula": "Cs3Na2UCl9", "space_group": "P-3m1", "property": "magnetic ground state among collinear orders", "method": {"name": "r²SCAN+U (U = 1 eV on uranium)", "program": "dft", "known_error": "On oxides and halides of Ce and uranium we have tested it on only two measured magnets, which are too few to give its error."}, "notes": ["The moments are spins alone, and a site's is that within a sphere whose radius is about 0.4 of its atom's shortest bond.", "The values with spin–orbit coupling rest on a further run, with no atom moved and the spins started along c. All the others leave it out. A small change in an actinide's spin doesn't show that the coupling matters little.", "The moments on uranium are the spins alone, without the orbital moment, which opposes the spin and is usually as large or larger. The real moments on uranium, and their order, may be quite different, or they may vanish.", "In our tests on UO₂, CeO₂ and CeF₃, the gap in r²SCAN+U was about 1 to 3 eV too narrow (against the measured gaps in Chen and Kaltsoyannis, J. Phys. Chem. C 126, 11426, 2022; Lukens et al., Chemical Science, 2023; and Itoh et al., Journal of Luminescence, 2009).", "With spin–orbit coupling a gap in r²SCAN+U is usually too narrow, so it needn't be nearer the real one than the gap without."], "caution": "Some of these results are doubtful; see the notes after them.", "structure": {"cell": {"a": 7.661, "c": 9.554}, "sites": [["Cs", "1a", 0, 0, 0], ["Cs", "2d", "1/3", "2/3", 0.2784], ["Na", "2d", "1/3", "2/3", 0.8507], ["U", "1b", 0, 0, 0.5], ["Cl", "3e", 0.5, 0, 0], ["Cl", "6i", 0.1625, 0.8375, 0.6577]], "relaxed_in": "r²SCAN+U (U = 1 eV on uranium)", "starting_structure": "a calculated one from the Alexandria database"}, "values": {"magnetic_order": "ferromagnetic", "kind_of_order_is_decided_in_this_method": false, "net_moment_μB_per_formula_unit": 2.0, "magnetisation_T": 0.048, "site_moments_μB": {"U": 1.88}, "with_spin_orbit": {"sizes_of_spin_moments_μB": {"U": 1.76}, "net_spin_moment_μB_per_formula_unit": 1.89}, "without_it_on_the_same_k_points": {"sizes_of_spin_moments_μB": {"U": 1.88}, "net_spin_moment_μB_per_formula_unit": 2.0}, "list_of_orders": [{"order": "spins opposed in 2/3 of the U–U pairs at 7.66 Å and none at 9.55 Å", "energy_meV_per_magnetic_atom": -0.1}, {"order": "spins opposed in none of the U–U pairs at 7.66 Å and all at 9.55 Å", "energy_meV_per_magnetic_atom": 0.0}, {"order": "parallel spins", "energy_meV_per_magnetic_atom": 0}, {"order": "spins opposed in 2/3 of the U–U pairs at 7.66 Å and all at 9.55 Å", "energy_meV_per_magnetic_atom": 0.0}]}, "ground_state": {"method": "r²SCAN+U", "program": "dft", "energy_above_hull_meV_per_atom": 25}, "notes_on_the_results": {"notes": ["By their coarse meshes of k-points, the list's energies can be several meV off.", "The magnetic order is undecided, since the lowest states are too close to rank with confidence. One of them has opposed spins and no net moment, and the values are for another. The spins lie 7.7 Å or more apart and hardly couple, so they would be paramagnetic at all but the lowest temperatures.", "This is the lowest state found from five collinear starts. The list's distances and energies, per U, are from rougher runs with fewer k-points, on the structure relaxed from parallel spins. With the full k-points, and relaxed only where that promised a gain, the best other state lies within 0.1 meV per U of it. The gap depends on the order: in r²SCAN+U and on the same k-points, another state, with opposed spins and no net moment, has a gap that is 0.05 eV wider. The list leaves out the state without moments, which lies at +1157.", "An order of the f orbitals shifts atoms by up to 0.01 Å, which is averaged out in the structure that is given.", "The electrons with a U may settle in several states, and this is the lowest that a search found in this cell. The orbitals with a U have less symmetry than the starting structure, and the atoms were free to follow. A run that starts from free atoms' orbitals, with high parallel spins, ends instead in a metal. That lies 32 meV per atom above the lowest state that a search of the orbitals finds, with both on a starting guess that a learned potential had relaxed and DFT hadn't."]}}